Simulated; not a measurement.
{"formula": "Ti2Mo", "space_group": "I4/mmm", "property": "relaxed structure and formation energy", "method": {"name": "r²SCAN", "program": "dft", "known_error": "On alloys and other crystals with few anions or none in our tests, it missed measured formation enthalpies by 0.05 eV per atom and volumes by 1.5% on average. Its competing phases and elements may have used any of our builds. Put on one zero, their energies agreed within 0.13 meV per atom in nine of ten, but about one magnetic run in fifty ended in another state."}, "notes": ["A learned potential took the relaxation's first steps, and DFT finished it. No distortion of lower symmetry was looked for, except any that an order of spins or orbitals brings, so the crystal may be unstable against one.", "The hull is built from a list of measured and predicted phases of these elements, in the same method. Most of those were relaxed by a learned potential and then loosely by DFT, which in a few left the potential's cell as it was.", "In our tests the cohesive energies of 22 transition metals missed by 0.4 eV per atom on average, and a compound carries its elements' errors in proportion.", "The states at the Fermi level are averaged over about 0.1 eV.", "The formation energy is relative to ω-Ti (lower in r²SCAN than its usual form) and bcc Mo."], "caution": "Some of these results are doubtful; see the notes after them.", "values": {"formation_energy_eV_per_atom": -0.04, "energy_above_hull_meV_per_atom": 47, "cohesive_energy_eV_per_atom": 5.04, "band_gap_eV": 0.0, "states_at_fermi_level_per_eV_per_atom": 1.22, "unenhanced_sommerfeld_coefficient_mJ_per_K2_per_mol_of_atoms": 2.87, "density_g_per_cm3": 6.42, "volume_Å3_per_atom": 16.52, "magnetic_order": "ferromagnetic", "kind_of_order_is_decided_in_this_method": false, "net_moment_μB_per_formula_unit": 0.87, "dimensions_of_bonding": 3, "is_polar": false, "nearest_neighbours_Å": {"Ti–Mo": 2.7}, "neighbours": {"Ti": "5 Mo (4 at 2.70 and 1 at 3.35 Å) and 9 Ti (1 at 2.90, 4 at 2.96 and 4 at 3.21 Å)", "Mo": "10 Ti (8 at 2.70 and 2 at 3.35 Å) and 4 Mo at 3.21 Å"}, "lowest_mixture_of_other_formulas": [{"formula": "Ti3Mo2", "space_group": "R-3m", "share_of_atoms": 0.833, "formation_energy_eV_per_atom": -0.101, "structure_is_by_analogy": true}, {"formula": "Ti", "share_of_atoms": 0.167}], "energy_above_that_mixture_meV_per_atom": 44}, "structure": {"cell": {"a": 3.213, "c": 9.602}, "sites": [["Ti", "4e", 0, 0, 0.349], ["Mo", "2a", 0, 0, 0]], "relaxed_in": "r²SCAN", "before_relaxation": {"source": "a calculated one from the Open Quantum Materials Database", "space_group": "I4/mmm", "cell": {"a": 3.214, "c": 9.484}, "sites": [["Ti", "4e", 0, 0, 0.3466], ["Mo", "2a", 0, 0, 0]]}}, "notes_on_the_results": {"notes": ["The crystal lies 47 meV per atom above another structure of this formula, one built by analogy with a form of TiTaMo, in space group C2/m. That structure has a formation energy of −0.087 eV per atom and 16.3 Å³ per atom, and is listed with 6 atoms in its primitive cell. On its own mesh of k-points, that structure's gap is zero in r²SCAN.", "The relaxed crystal is itself among the listed phases, one from OQMD.", "The magnetic order is undecided, since the lowest states are too close to rank with confidence. DFT often gives a metal weak moments that the real one lacks, so this one's may not be real."]}, "run_times": {"relaxation_and_ground_state": ["The learned potential PET-MAD, first guess at the structure, which DFT may not use (3 atoms): 12 s on 4 vCPUs (Intel Xeon).", "r²SCAN single point, 2 runs (spin-polarised): 6 s (3 atoms, 200 k-points) and 29 s (6 atoms, 2,250 k-points) on 4 vCPUs (Intel Xeon).", "r²SCAN relaxation, 3 runs (spin-polarised): from 9 s (3 atoms, 800 k-points, 5 steps) to 33 s (3 atoms, 4,500 k-points, 4 steps) on 4 vCPUs, summing to 74 s.", "r²SCAN relaxation (3 atoms, 4,608 k-points, spin-polarised, 4 steps): 4 s on one H100 GPU.", "r²SCAN single point, 10 runs (light settings): from 8 s (6 atoms, 432 k-points, spin-polarised) to 33 s (6 atoms, 576 k-points, spin-polarised) on 4 vCPUs, summing to 2.5 min.", "r²SCAN single point with band energies (3 atoms, 4,500 k-points, bands at 348 k-points, spin-polarised): 16 s on 4 vCPUs (AMD EPYC 9R45).", "Together these used 19 vCPU-minutes and 4 s of an H100."]}}